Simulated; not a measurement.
{"formula": "Nd3Te4", "space_group": "I-43d", "property": "relaxed structure and ground state", "method": {"name": "HSEsol", "program": "our DFT code", "in_general": "The crystal is relaxed with density functional theory in our DFT code, a plane-wave PAW code, using HSEsol, a hybrid of PBEsol with a quarter of exact exchange at short range, with spin. DFT starts from a learned potential's guess (PET-MAD or PET-OMat) where that lies near the starting structure, and from the starting structure too where the guess goes far. A few collinear magnetic orders are tried wherever a moment survives, and the relaxation keeps the starting symmetry unless such an order lowers it. All this is at 0 K, for perfectly ordered crystals, without zero-point energy, spin–orbit coupling, a Hubbard U or long-range dispersion forces. Here r²SCAN relaxes each crystal first and searches its magnetic orders. HSEsol then relaxes it again on a coarser k-mesh, and its energy is corrected to the usual mesh by the change that r²SCAN shows between the two. In HSE06, where we tested it, that leaves an error of about 2 meV per atom in an insulator, and up to 20 in a metal. Where both functionals give a crystal no moments and a gap of over 0.15 eV, and r²SCAN shows that the coarser mesh displaces its structure, that is corrected in the same way.", "caveats": ["Holding 4f in the core can leave false steps in formation energy against La and Lu, which keep it in the valence. We haven't measured them in HSEsol. A frozen 4f shell overstates the lanthanides' contraction. In our r²SCAN tests against measured cells, insulators' volumes were typically 2% too large with Pr or Nd and 1 to 2% too small with Dy to Tm, against 0.5% too large with Y, La or Lu.", "HSEsol keeps HSE06's screening length, which HSE06's authors chose partly by its agreement with 13 solids' measured band gaps.", "Our PAW files hold the 4f electrons of Nd in the core, as those of a trivalent ion, so its 4f moments and levels are left out unless a method treats that shell by name."]}, "notes": ["Nd is calculated as trivalent, with its 4f electrons held in the core, so their moment and levels are left out. Its PAW file is pslibrary's, regenerated by Quantum ESPRESSO 7.5's atomic code with an added f projector that was set by agreement with VASP.", "Holding 4f in the core can leave false steps in formation energy against La and Lu, which keep it in the valence. We haven't measured them in HSEsol. A frozen 4f shell overstates the lanthanides' contraction. In our r²SCAN tests against measured cells, insulators' volumes were typically 2% too large with Pr or Nd and 1 to 2% too small with Dy to Tm, against 0.5% too large with Y, La or Lu.", "HSEsol began from r²SCAN's result, and ran on a coarser k-mesh. Its energy is corrected to the usual mesh by the change that r²SCAN shows between the two, which in a metal leaves it uncertain by 5 to 20 meV per atom."], "structure": {"cell": {"a": 9.399}, "sites": [["Nd", "12a", 0.375, 0, 0.25], ["Te", "16c", 0.0753, 0.0753, 0.0753]], "relaxed_in": "HSEsol", "starting_structure": "a measured one from the Crystallography Open Database", "before_relaxation": {"space_group": "I-43d", "cell": {"a": 9.43}, "sites": [["Nd", "12a", 0.375, 0, 0.25], ["Te", "16c", 0.083, 0.083, 0.083]]}}, "values": {"volume_Å3_per_atom": 29.65, "density_g_per_cm3": 7.54, "formation_energy_eV_per_atom": -1.705, "band_gap_eV": 0.0, "magnetic_order_without_4f_moments": "none"}, "measured": ["Measured at an unlisted temperature: a = 9.430 Å (Inorganic Materials (USSR) 2, 1506, 1966; COD 1539507). The relaxed volume is 1.0% smaller. In the measured cell, the relaxed fractional coordinates put every atom within 0.13 Å of its measured place."], "notes_on_the_results": {"notes": ["Relaxed Nd₃Te₄: space group I-43d, 14 atoms in the primitive cell, 29.65 Å³ per atom, 7.54 g/cm³", "Neighbours: Nd has 8 Te (4 at 3.17 and 4 at 3.34 Å). Te has 6 Nd (3 at 3.17 and 3 at 3.34 Å).", "Formation energy: −1.705 eV per atom, from double hcp Nd (space group P6_3/mmc) and trigonal Te (space group P3_121).", "Magnetism: no moments. Nd's 4f moment is left out, since its 4f electrons are held in the core. No lower state with moments came from a search in r²SCAN.", "r²SCAN had relaxed the crystal to 31.18 Å³ per atom.", "Band gap (HSEsol): none, so it is a metal."]}, "run_times": {"this_calculation": ["Our DFT code, r²SCAN single point, 11 runs: from 8 s (14 atoms, 2×2×2 k-mesh) to 38 s (14 atoms, 5×5×5 k-mesh, spin-polarised, light settings) on 4 vCPUs, summing to 4.1 min.", "Our DFT code, r²SCAN single point, 5 runs: from 10 s (14 atoms, 5×5×5 k-mesh, spin-polarised, light settings) to 44 s (28 atoms, 64 k-points, spin-polarised, light settings) on 16 vCPUs, summing to 2.4 min.", "Our DFT code, r²SCAN relaxation (14 atoms, 5×5×5 k-mesh, 5 steps): 9 s on 16 vCPUs (AMD EPYC).", "Our DFT code, r²SCAN+U single point, 2 runs (14 atoms, 3×3×3 k-mesh, spin-polarised): 36 to 97 s each on 4 vCPUs (AMD EPYC).", "Our DFT code, r²SCAN+U search for the lowest filling of the orbitals, 2 runs (spin-polarised, light settings): 44 s (28 atoms, 4 k-points) and 4.5 min (14 atoms, 2×2×2 k-mesh) on 4 vCPUs (AMD EPYC).", "Our DFT code, r²SCAN+U single point, 10 runs: from 10 s (14 atoms, 3×3×3 k-mesh, light settings) to 68 s (14 atoms, 108 k-points, spin-polarised) on 4 vCPUs (AMD EPYC), summing to 5.2 min.", "Our DFT code, r²SCAN+U single point, 6 runs (spin-polarised): from 21 s (28 atoms, 16 k-points, light settings) to 70 s (28 atoms, 54 k-points) on 16 vCPUs, summing to 3.6 min.", "Our DFT code, HSEsol single point (14 atoms, 2×2×2 k-mesh): 51 s on 16 vCPUs (Intel Xeon).", "Our DFT code, HSEsol single point, 2 runs (28 atoms, 4 k-points, spin-polarised): 15 to 20 min each on 32 vCPUs (AMD EPYC).", "Our DFT code, HSEsol relaxation, 3 runs: from 1.8 min (14 atoms, 2×2×2 k-mesh, 5 steps) to 60 min (28 atoms, 4 k-points, spin-polarised, 8 steps) on 16 vCPUs, summing to 1.8 h.", "Together these used 51 vCPU-hours."]}}